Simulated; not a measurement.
{"material": "AlN with B on 16.7% of the cation sites, with the dopants filling whole columns along c, stress-free", "series": ["AlN with 8 B on cation sites, in a cell of 48 formula units, stress-free: the dopants' arrangement changes", "AlN with 8 X on cation sites, in a cell of 48 formula units, with the dopants filling whole columns along c, stress-free: the element X changes", "AlN with n B on cation sites, in a cell of 48 formula units, with the dopants filling whole columns along c, stress-free: the number n changes"], "method": "Plane-wave PAW DFT in our DFT code, with static nuclei, in a neutral periodic cell of 48 formula units, Al40B8N48. Structures were searched with the learned potential PET-MAD, which also proposed the steps, and relaxed on r²SCAN+rVV10's forces at the k-point (¼, ¼, ¼). Values in r²SCAN, PBEsol and LDA are each relaxed again in that functional, on its own lattice, and HSE06's are single points on the r²SCAN+rVV10 structures. Energies, gaps and charges are taken on four k-points that include Γ, after a search for lower electronic states, which also tries spin in the main method, and in the others if the gap is narrow. A gap is between the last filled and the first empty level there, a defect's included. The smooth cutoff is centred at 570 eV, or 510 eV in HSE06. The cell's size and c/a are free, and it keeps its hexagonal or cubic shape. Coordinations are Hoppe's effective ones, with their weighted bond lengths. The layered structure is the wurtzite's own cell, relaxed with each column's mean buckling held at zero, so it needn't be a minimum. Rock salt and zinc blende have a quasi-random arrangement of their own. Two cells' levels are lined up by the mean electrostatic potential at their N atoms. There is no vibrational, surface or interface energy.", "known_errors": ["The checks against measurements give mean differences, for r²SCAN+rVV10 unless another method is named. Our marks were set beforehand. A value's is in brackets, and changes between compositions or stresses have to be within 50% of their size, with 80% going the right way.", "The lattice constant a, against AlScN and GaScN films: 0.8% off on 13 values (mark 1%); the changes are 31% off; 9 of 9 go the right way. This met our marks.", "The ratio c/a, against AlScN, AlBN, GaScN and ZnMgO films: 0.9% off on 20 values (mark 1.5%); the changes are 33% off; 12 of 12 go the right way. This met our marks.", "The HSE06 gap, against AlScN, AlBN, AlYN and ZnMgO films: 12% off on 13 values (mark 10%); the changes are 39% off; 7 of 8 go the right way. This missed our marks.", "The dopant's share past which rock salt is lower than wurtzite, against where it first appears in films: 33% off on 4 values (mark 25%). This missed our marks. It's 49% against 35 to 40% in AlScN, 37% against 58% in ZnMgO, and 19% against 30% in AlCrN.", "Other dopants weren't checked, nor the effects of vacancies or strain.", "VASP's r²SCAN+rVV10 differs by 1% on 7 energies (of 339 meV per formula unit on average).", "In undoped crystals, on 33 energies (of 350 meV per formula unit on average), the differences from the RPA are 3% for r²SCAN+rVV10, 5% for r²SCAN, 9% for PBEsol, 6% for LDA and 4% for HSE06.", "A doped cell's stress-free phases are searched twice, the second time harder. So a lower form may remain.", "Another quasi-random arrangement of the dopants changed 36 energies between phases by 5% on average, and 27 meV per formula unit at most."], "energy_over_the_wurtzite_phase_meV_per_formula_unit": {"layered hexagonal (held flat)": {"r²SCAN+rVV10": 390.9, "r²SCAN": 397.3, "PBEsol": 357.8, "LDA": 325.3, "HSE06": 395.2, "methods_agree_on_the_sign": "yes"}, "rock salt": {"r²SCAN+rVV10": 428.5, "r²SCAN": 453.6, "PBEsol": 366.5, "LDA": 366.2, "HSE06": 428.2, "methods_agree_on_the_sign": "yes"}, "zinc blende": {"r²SCAN+rVV10": 67.5, "r²SCAN": 67.7, "PBEsol": 66.7, "LDA": 67.1, "HSE06": 73.7, "methods_agree_on_the_sign": "yes"}}, "lowest_of_these": {"r²SCAN+rVV10": "wurtzite", "r²SCAN": "wurtzite", "PBEsol": "wurtzite", "LDA": "wurtzite", "HSE06": "wurtzite"}, "changes": {"from": "AlN with B on 16.7% of the cation sites, stress-free", "the wurtzite phase's own energy, in meV per formula unit": {"r²SCAN+rVV10": -27.2, "r²SCAN": -27.0, "PBEsol": -28.1, "LDA": -28.4, "HSE06": -29.2, "methods_agree_on_the_sign": "yes"}, "the layered hexagonal (held flat) phase's energy over the wurtzite phase's, in meV per formula unit": {"r²SCAN+rVV10": 93.1, "r²SCAN": 98.9, "PBEsol": 76.4, "LDA": 35.2, "HSE06": 96.1, "methods_agree_on_the_sign": "yes"}, "the rock salt phase's energy over the wurtzite phase's, in meV per formula unit": {"r²SCAN+rVV10": 27.2, "r²SCAN": 27.0, "PBEsol": 28.0, "LDA": 28.4, "HSE06": 29.2, "methods_agree_on_the_sign": "yes"}, "the zinc blende phase's energy over the wurtzite phase's, in meV per formula unit": {"r²SCAN+rVV10": 27.2, "r²SCAN": 27.0, "PBEsol": 28.1, "LDA": 28.4, "HSE06": 29.2, "methods_agree_on_the_sign": "yes"}, "the wurtzite phase's gap, in eV": {"r²SCAN+rVV10": 0.16, "r²SCAN": 0.16, "PBEsol": 0.16, "LDA": 0.2, "HSE06": 0.16, "methods_agree_on_the_sign": "yes"}, "the wurtzite phase's last filled and first empty levels, in eV": {"HSE06": [0.0, 0.16]}}, "phases": {"wurtzite": {"search": "PET-MAD relaxed 51 starts, of which 51 kept this phase, and r²SCAN+rVV10 refined 2.", "r²SCAN+rVV10": {"a_A": 3.021, "c_A": 4.821, "c_over_a": 1.596, "mean_u": 0.383, "least_and_most_buckling_of_a_column_A": [0.47, 0.81], "volume_per_cation_site_A3": 19.06, "by_element": {"Al": {"coordination": 4.0, "bond_A": 1.879, "bader_charge_e": 2.5}, "B": {"coordination": 3.9, "bond_A": 1.64, "bader_charge_e": 2.21}, "N": {"coordination": 3.6, "bond_A": 1.811, "bader_charge_e": -2.45}}}, "r²SCAN": {"a_A": 3.025, "c_A": 4.827}, "PBEsol": {"a_A": 3.029, "c_A": 4.823}, "LDA": {"a_A": 3.006, "c_A": 4.787}, "gap_eV": {"r²SCAN+rVV10": 5.15, "r²SCAN": 5.16, "PBEsol": 4.39, "LDA": 4.68, "HSE06": 5.92}}, "layered hexagonal (held flat)": {"r²SCAN+rVV10": {"a_A": 3.142, "c_A": 4.292, "c_over_a": 1.366, "mean_u": 0.5, "least_and_most_buckling_of_a_column_A": [0.0, 0.0], "volume_per_cation_site_A3": 18.35, "by_element": {"Al": {"coordination": 4.1, "bond_A": 1.909, "bader_charge_e": 2.52}, "B": {"coordination": 2.9, "bond_A": 1.58, "bader_charge_e": 2.2}, "N": {"coordination": 3.4, "bond_A": 1.811, "bader_charge_e": -2.47}}}, "r²SCAN": {"a_A": 3.143, "c_A": 4.309}, "PBEsol": {"a_A": 3.155, "c_A": 4.278}, "LDA": {"a_A": 3.174, "c_A": 4.152}, "gap_eV": {"r²SCAN+rVV10": 2.9, "r²SCAN": 2.92, "PBEsol": 2.27, "LDA": 3.19, "HSE06": 3.59}, "last_filled_and_first_empty_levels'_shifts_from_the_wurtzite_phase_eV": {"HSE06": [2.15, -0.18]}}, "rock salt": {"search": "PET-MAD relaxed 67 starts, of which 67 kept this phase, and r²SCAN+rVV10 refined 3.", "r²SCAN+rVV10": {"a_A": 4.041, "volume_per_cation_site_A3": 16.5, "by_element": {"Al": {"coordination": 5.6, "bond_A": 2.008, "bader_charge_e": 2.54}, "B": {"coordination": 2.9, "bond_A": 1.488, "bader_charge_e": 2.26}, "N": {"coordination": 3.7, "bond_A": 1.786, "bader_charge_e": -2.49}}}, "r²SCAN": {"a_A": 4.047}, "PBEsol": {"a_A": 4.05}, "LDA": {"a_A": 4.015}, "gap_eV": {"r²SCAN+rVV10": 3.81, "r²SCAN": 3.85, "PBEsol": 3.11, "LDA": 3.1, "HSE06": 4.56}, "last_filled_and_first_empty_levels'_shifts_from_the_wurtzite_phase_eV": {"HSE06": [0.59, -0.77]}}, "zinc blende": {"search": "PET-MAD relaxed 51 starts, of which 51 kept this phase, and r²SCAN+rVV10 refined 2.", "r²SCAN+rVV10": {"a_A": 4.246, "volume_per_cation_site_A3": 19.14, "by_element": {"Al": {"coordination": 4.0, "bond_A": 1.877, "bader_charge_e": 2.49}, "B": {"coordination": 3.9, "bond_A": 1.655, "bader_charge_e": 2.18}, "N": {"coordination": 3.7, "bond_A": 1.817, "bader_charge_e": -2.44}}}, "r²SCAN": {"a_A": 4.251}, "PBEsol": {"a_A": 4.254}, "LDA": {"a_A": 4.221}, "gap_eV": {"r²SCAN+rVV10": 3.73, "r²SCAN": 3.77, "PBEsol": 3.01, "LDA": 3.07, "HSE06": 4.39}, "last_filled_and_first_empty_levels'_shifts_from_the_wurtzite_phase_eV": {"HSE06": [-0.15, -1.68]}}}, "r²SCAN+rVV10_structure_of_the_wurtzite_phase": {"cell_A": [[9.064, 0.0, 0.0], [0.0, 10.466, 0.0], [0.0, 0.0, 9.642]], "fractional_positions": {"Al": "0.0055 0.9982 0.0008; 0.1750 0.2473 0.0008; 0.9994 0.1659 0.2512; 0.1799 0.4165 0.2489; 0.0055 0.9982 0.5008; 0.1750 0.2473 0.5008; 0.9994 0.1659 0.7512; 0.1799 0.4165 0.7489; 0.0085 0.5012 0.0009; 0.1758 0.7479 0.0010; 0.9968 0.6668 0.2509; 0.1757 0.9175 0.2498; 0.0085 0.5012 0.5009; 0.1758 0.7479 0.5010; 0.9968 0.6668 0.7509; 0.1757 0.9175 0.7498; 0.4935 0.2579 0.9984; 0.3399 0.1656 0.2489; 0.4935 0.2579 0.4984; 0.3399 0.1656 0.7489; 0.4979 0.7458 0.9996; 0.3440 0.6539 0.2496; 0.4974 0.9140 0.2496; 0.4979 0.7458 0.4996; 0.3440 0.6539 0.7496; 0.4974 0.9140 0.7496; 0.6578 0.0032 0.0008; 0.8333 0.2540 0.0018; 0.6636 0.1759 0.2513; 0.8257 0.4248 0.2506; 0.6578 0.0032 0.5008; 0.8333 0.2540 0.5018; 0.6636 0.1759 0.7513; 0.8257 0.4248 0.7506; 0.6527 0.5043 0.9968; 0.8250 0.7458 0.9993; 0.8256 0.9109 0.2506; 0.6527 0.5043 0.4968; 0.8250 0.7458 0.4993; 0.8256 0.9109 0.7506", "B": "0.3358 0.9983 0.0026; 0.4931 0.4251 0.2462; 0.3358 0.9983 0.5026; 0.4931 0.4251 0.7462; 0.3402 0.4957 0.9962; 0.3402 0.4957 0.4962; 0.6579 0.6637 0.2534; 0.6579 0.6637 0.7534", "N": "0.9991 0.9937 0.1954; 0.1698 0.2476 0.1945; 0.0017 0.1686 0.4446; 0.1904 0.4226 0.4468; 0.9991 0.9937 0.6954; 0.1698 0.2476 0.6945; 0.0017 0.1686 0.9446; 0.1904 0.4226 0.9468; 0.0050 0.4985 0.1952; 0.1739 0.7464 0.1959; 0.0014 0.6714 0.4448; 0.1891 0.9232 0.4467; 0.0050 0.4985 0.6952; 0.1739 0.7464 0.6959; 0.0014 0.6714 0.9448; 0.1891 0.9232 0.9467; 0.3379 0.0006 0.1697; 0.5005 0.2758 0.1956; 0.3377 0.1464 0.4455; 0.4793 0.4255 0.4223; 0.3379 0.0006 0.6697; 0.5005 0.2758 0.6956; 0.3377 0.1464 0.9455; 0.4793 0.4255 0.9223; 0.3533 0.4895 0.1721; 0.5171 0.7407 0.1963; 0.3354 0.6436 0.4470; 0.4792 0.9206 0.4463; 0.3533 0.4895 0.6721; 0.5171 0.7407 0.6963; 0.3354 0.6436 0.9470; 0.4792 0.9206 0.9463; 0.6621 0.0050 0.1950; 0.8336 0.2549 0.1944; 0.6630 0.1725 0.4445; 0.8307 0.4234 0.4456; 0.6621 0.0050 0.6950; 0.8336 0.2549 0.6944; 0.6630 0.1725 0.9445; 0.8307 0.4234 0.9456; 0.6456 0.5098 0.1985; 0.8099 0.7350 0.1954; 0.6613 0.6678 0.4191; 0.8299 0.9165 0.4452; 0.6455 0.5098 0.6985; 0.8099 0.7350 0.6954; 0.6613 0.6678 0.9191; 0.8299 0.9165 0.9452"}}, "run_times": ["one phase's search with PET-MAD, and its r²SCAN+rVV10 relaxations in our DFT code, 4 runs (96 atoms): 97 to 193 s each on 8 vCPUs (AMD EPYC, Intel Xeon).", "one phase's search with PET-MAD, and its r²SCAN+rVV10 relaxations in our DFT code, 2 runs (96 atoms): 127 to 226 s each on 4 vCPUs (AMD EPYC).", "one route's r²SCAN+rVV10 relaxations and elastic bands in our DFT code, with starts and steps from PET-MAD (96 atoms): 610 s on 8 vCPUs (AMD EPYC).", "r²SCAN+rVV10 single points in our DFT code, with a search for lower electronic states and Bader charges (96 atoms): 358 s on 8 vCPUs (AMD EPYC).", "the phases, bands and saddle relaxed again in r²SCAN, in our DFT code, with steps from PET-MAD (96 atoms): 404 s on 8 vCPUs (AMD EPYC).", "r²SCAN single points in our DFT code, with a search for lower electronic states (96 atoms): 188 s on 8 vCPUs (Intel Xeon).", "the phases, bands and saddle relaxed again in PBEsol, in our DFT code, with steps from PET-MAD (96 atoms): 338 s on 8 vCPUs (AMD EPYC).", "PBEsol single points in our DFT code, with a search for lower electronic states (96 atoms): 125 s on 8 vCPUs (Intel Xeon).", "the phases, bands and saddle relaxed again in LDA, in our DFT code, with steps from PET-MAD (96 atoms): 504 s on 8 vCPUs (AMD EPYC).", "LDA single points in our DFT code, with a search for lower electronic states (96 atoms): 76 s on 8 vCPUs (Intel Xeon).", "HSE06 single points in our DFT code, with a search for lower electronic states (96 atoms): 845 s on 16 vCPUs (Intel Xeon)."]}